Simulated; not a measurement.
{"formula": "Y2MgSb4", "space_group": "P-4m2", "property": "Mössbauer parameters", "of": {"nucleus": "121Sb"}, "method": {"name": "r²SCAN+rVV10", "program": "dft", "known_error": "In our tests its isomer shifts missed 16 measured ones by 0.5 mm/s on average, and its quadrupole couplings missed 83 measured ones of various elements, three of them Sb's, by 10% in the median."}, "notes": ["The parameters are for atoms at rest. Velocities are for the γ ray of 37.13 keV. The coupling is eQVzz, for the ground level's tabulated quadrupole moment Q of −543 mb (Stone, IAEA, INDC(NDS)-0833, 2021). A site's number counts its element's sites in the structure's order.", "The isomer shift is against InSb, from the density at the nucleus by a straight line that is fitted to the measured shifts of 16 sites. In our tests that line put InSb itself at +0.47 mm/s, and not at zero. How well it ranks similar crystals hasn't been tested.", "Spin–orbit coupling is left out, which can move the gradients at and beside Sb. In our tests it moved some heavy elements' by next to nothing, and Bi's in Bi₂Se₃ by over half.", "Where the asymmetry is near 1, the signs and Vzz's axis say little."], "caution": "Some of these results are doubtful; see the notes after them.", "structure": {"cell": {"a": 4.199, "c": 11.112}, "sites": [["Y", "2g", 0, 0.5, 0.2749], ["Mg", "1a", 0, 0, 0], ["Sb", "1c", 0.5, 0.5, 0.5], ["Sb", "1d", 0, 0, 0.5], ["Sb", "2g", 0, 0.5, 0.8272]], "relaxed_in": "r²SCAN+rVV10", "starting_structure": "a calculated one from the Alexandria database"}, "values": {"sites": {"Sb1": {"isomer_shift_mm_per_s": -0.9, "quadrupole_coupling_mm_per_s": 18.36, "Vzz_1e21_V_per_m2": -41.9, "asymmetry": 0, "Vzz_axis": "along c"}, "Sb2": {"isomer_shift_mm_per_s": -0.91, "quadrupole_coupling_mm_per_s": 17.89, "Vzz_1e21_V_per_m2": -40.8, "asymmetry": 0, "Vzz_axis": "along c"}, "Sb3": {"isomer_shift_mm_per_s": 1.33, "quadrupole_coupling_mm_per_s": -1.28, "Vzz_1e21_V_per_m2": 2.93, "asymmetry": 0.89, "Vzz_axis": "along c"}}, "mean_isomer_shift_mm_per_s": 0.21}, "ground_state": {"method": "r²SCAN+rVV10", "program": "dft", "energy_above_hull_meV_per_atom": 67, "magnetic_order": "none"}, "notes_on_the_results": {"notes": ["At Sb3, a coarser mesh of k-points changes the quadrupole coupling by 0.08 mm/s.", "By Löwdin's projections, Sb1's valence shell holds 1.64 s and 3.44 p electrons, of which the p orbital along the axis of Vzz holds 1.44 electrons, and the two across it 1.00 each on average; Sb2's valence shell holds 1.64 s and 3.43 p electrons, of which the p orbital along the axis of Vzz holds 1.43 electrons, and the two across it 1.00 each on average; Sb3's valence shell holds 1.63 s and 4.27 p electrons, of which the p orbital along the axis of Vzz holds 1.46 electrons, and the two across it 1.41 each on average. These counts move charge from anions to cations, so they compare only between sites with like neighbours, and to about 0.03 electron. In our tests such counts followed large changes of a gradient, but not always those of about 10%. In a few test crystals an s electron was worth about −19 mm/s of shift, and a p electron +1."]}, "run_times": {"this_property": ["r²SCAN+rVV10 single point with electric field gradients, 2 runs (7 atoms): 12 s (968 k-points) and 20 s (1,960 k-points) on 16 vCPUs (AMD EPYC).", "r²SCAN+rVV10 single point (7 atoms, 432 k-points): 31 s on 4 vCPUs (AMD EPYC).", "Together these used 11 vCPU-minutes."]}}